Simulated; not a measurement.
{"formula": "HfCo2Si2", "space_group": "I4/mmm", "property": "core-level shift in X-ray photoemission", "of": {"line": "Co 2p", "reference": "CoTe₂, in space group 164"}, "method": {"name": "r²SCAN without spin–orbit coupling, with a core electron lifted to the Fermi level on one atom in a supercell of 45 atoms, and the valence electrons relaxed (ΔSCF). Our own script subtracts the reference crystal's result", "program": "VASP 6.6.1", "known_error": "In our tests on 43 lines of metals it missed the measured shifts by 0.3 eV on average, and Pd's and Pt's in intermetallics were about 0.6 too high."}, "notes": ["A positive shift is a higher binding energy than the reference's. The initial-state part is from the level's depth in the ground state, and the screening part is positive where the hole is screened less well than in the reference. Satellites, vibrations and surfaces are left out.", "The level's depth is from the crystal's own cell, and the screening part from two runs of the supercell with the same settings, with the hole and without. There the hole's atom is a species of its own, and the others may have softer PAW files.", "The reference was calculated at its structure as relaxed in r²SCAN+rVV10."], "values": {"binding_energy_from_the_fermi_level_eV": 778.46, "binding_energy_shift_eV": 0.4, "initial_state_part_eV": 0.54, "screening_part_eV": -0.15, "counted_from": "the Fermi level", "reference_counted_from": "the Fermi level"}, "structure": {"cell": {"a": 3.7, "c": 9.545}, "sites": [["Hf", "2a", 0, 0, 0], ["Co", "4d", 0, 0.5, 0.25], ["Si", "4e", 0, 0, 0.3782]], "relaxed_in": "r²SCAN", "starting_structure": "a calculated one from the Materials Project"}, "ground_state": {"method": "r²SCAN", "program": "our DFT code", "energy_above_hull_meV_per_atom": 0, "magnetic_order": "none"}, "run_times": {"this_property": ["VASP, r²SCAN ground state with its core levels, 2 runs: 90 s (5 atoms, 1,600 k-points) and 1.9 min (3 atoms, 3,600 k-points) on 16 vCPUs (AMD EPYC).", "VASP, r²SCAN ΔSCF core-level binding energy from a ground state and a core-hole run, 2 runs: 7.6 min (45 atoms, 45 k-points) and 18 min (54 atoms, 25 k-points) on 16 vCPUs.", "Together these used 7.8 vCPU-hours.", "Its runs, timed or not, include those on its reference."]}}